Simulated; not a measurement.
{"formula": "Hf2V3Ru", "space_group": "R-3m", "property": "Mössbauer parameters", "of": {"nucleus": "99Ru"}, "method": {"name": "r²SCAN", "program": "dft", "known_error": "In our tests its isomer shifts missed 11 measured ones by 0.06 mm/s on average, of a range of 1.9."}, "notes": ["The parameters are for atoms at rest. Velocities are for the γ ray of 89.4 keV. The coupling is eQVzz, for the excited level's tabulated quadrupole moment Q of +231 mb (Stone, IAEA, INDC(NDS)-0833, 2021).", "The isomer shift is against Ru metal, from the density at the nucleus by a straight line that is fitted to the measured shifts of 11 sites. Four of those are complex ions, which we calculated in salts of our own choice. We haven't compared this nucleus's calculated couplings with measured ones.", "Spin–orbit coupling is left out, which can move the gradients at and beside Hf. In our tests it moved some heavy elements' by next to nothing, and Bi's in Bi₂Se₃ by over half."], "caution": "The crystal's structure or ground state is in some doubt; see the notes after the results.", "values": {"sites": {"Ru": {"isomer_shift_mm_per_s": 0.34, "quadrupole_coupling_mm_per_s": 0.5, "Vzz_1e21_V_per_m2": 6.41, "asymmetry": 0, "Vzz_axis": "along c"}}}, "structure": {"cell": {"a": 5.184, "c": 12.441}, "sites": [["Hf", "6c", 0, 0, 0.375], ["V", "9d", 0.5, 0, 0.5], ["Ru", "3a", 0, 0, 0]], "relaxed_in": "r²SCAN", "starting_structure": "a calculated one from the Alexandria database"}, "ground_state": {"method": "r²SCAN", "program": "dft", "energy_above_hull_meV_per_atom": 0, "magnetic_order": "none"}, "notes_on_the_results": {"notes": ["By Löwdin's projections, Ru's d orbitals hold 7.34 electrons, and dxy + dx²−y² − (dxz + dyz)/2 − dz² is −0.02, with z along the axis of Vzz. These counts move charge from anions to cations, so they compare only between sites with like neighbours, and to about 0.03 electron. A positive imbalance makes Vzz more positive, but uneven p orbitals, which aren't counted, often outweigh it.", "The remaining notes are on the crystal's structure and ground state.", "Learned potentials relaxed some other structures of this formula and put them higher, and DFT didn't calculate them, so one may still be lower."]}, "run_times": {"this_property": ["r²SCAN single point with electric field gradients (6 atoms, 16×16×16 k-mesh): 15 s on 16 vCPUs (AMD EPYC).", "r²SCAN single point with electric field gradients (6 atoms, 2,000 k-points): 22 s on 4 vCPUs (AMD EPYC).", "r²SCAN single point (6 atoms, 1,024 k-points): 18 s on 4 vCPUs (AMD EPYC).", "Together these used 6.7 vCPU-minutes."]}}